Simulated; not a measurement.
{"formula": "MgZr2Rh2", "space_group": "P4/mbm", "property": "optical response and colour of a metal", "method": {"name": "r²SCAN", "program": "dft", "known_error": "In our tests on 21 metals, its reflectance near 633 nm missed the measured one by 4 percentage points in the median, but by 19 to 28 in copper, TiN and AuAl₂, and in an earlier test by 38 in VN."}, "notes": ["The spectrum is that of independent particles, without local fields or spin–orbit coupling. The free electrons' damping isn't calculated, but taken as 0.1 eV. The transitions between bands are smeared by 0.1 eV, and their lifetimes, which would smooth peaks and dips, are left out.", "A reflectance is a flat surface's at normal incidence, and the colour is that of its mirror reflection in daylight. They and ε are means over polarisations. The film is free-standing and has that mean ε, and the sunlight is AM1.5G. The sphere is far smaller than the wavelength, and a value for a range is a mean over photon energy. The dip is the lowest clear local minimum from 390 to 750 nm, and its place is only rough.", "The lowest plasmon is taken as the first energy at which ε₁ rises through zero with an ε₂ under 2, or under 5 if that zero is sharp. The strongest peak of energy loss can lie far higher. Over 8 eV ε₁ often grazes zero, so the plasmon can be many eV wide, and another zero could have counted. Its energy hasn't been tested against measurement."], "values": {"unscreened_plasma_energy_of_free_electrons_eV": 3.49, "least_unscreened_plasma_energy_over_polarisations_eV": 2.83, "polarisation_of_plasmon_and_onset": "across c", "lowest_plasmon_eV": 12.76, "interband_onset_eV": null, "reflectance_percent": {"450 nm": 46, "550 nm": 52, "633 nm": 46, "650 nm": 46}, "permittivity_at_633_nm": {"ε1": 5.7, "ε2": 17}, "dip_in_reflectance": {"wavelength_nm": 440, "reflectance_percent": 45}, "interband_ε2": {"0.5 eV": 81, "0.75 eV": 40, "1 eV": 32, "1.25 eV": 24, "1.5 eV": 17, "2 eV": 17, "3 eV": 16, "5 eV": 11}, "colour_CIELAB": {"L*": 76, "a*": -5, "b*": 3, "C*": 6}, "sunlight_absorbed_by_an_opaque_piece_percent": 44, "daylight_through_a_10_nm_film_percent": 23, "width_of_hyperbolic_range_eV": 0.0, "absorption_of_a_small_sphere_in_water_um2_per_um3": {"400 to 700 nm": 14, "700 to 1350 nm": 6.9}, "mean_interband_ε2_from_800_to_2500_nm": 35}, "structure": {"cell": {"a": 7.641, "c": 3.204}, "sites": [["Mg", "2a", 0, 0, 0], ["Zr", "4h", 0.1596, 0.6596, 0.5], ["Rh", "4g", 0.3617, 0.8617, 0]], "relaxed_in": "r²SCAN", "starting_structure": "a calculated one from the Alexandria database"}, "ground_state": {"method": "r²SCAN", "program": "dft", "energy_above_hull_meV_per_atom": 28, "magnetic_order": "none"}, "notes_on_the_results": {"notes": ["The free electrons' plasma energy is 3.49 eV (3.8 across c and 2.8 along c). The plasmon is given for light polarised across c, where the crystal conducts best. That polarisation's ε₁ first rises through zero at 1.61 eV, but with an ε₂ of 13 that is too damped to count as a plasmon. The lowest zero that is sharp, or has little loss, is the plasmon at 12.76 eV.", "Up to 8 eV, the mean ε₂ of the transitions between bands has a local peak of 20 at 2.2 eV. For light polarised across c, the ε₂ of the transitions between bands is already over 1 at 0.3 eV, the lowest energy that is looked at, so no onset is given. A clear window, in which it stays under 1 just above the plasmon, is looked for only where the plasmon lies under 5 eV.", "At 633 nm, depending on the polarisation, it reflects 43% across c and 53% along c, a contrast of 9 points by the unrounded values.", "Between 0.5 and 5 eV, a small sphere of it in water absorbs with its most prominent peak at 1.60 eV, where its cross-section for each volume is 11 μm² per μm³ and ε is −0.19 + 13i for the polarisation that absorbs most. By 5 eV that cross-section has risen further, to 46. The sphere's plasmon needs ε₁ near −3.5 and a small ε₂.", "From 3.61 eV to 4.55 eV, ε₁ is negative for one polarisation and positive for another, and that is the widest of several such stretches. But to count as hyperbolic it has to be larger in size than ε₂ in both, and no such range is 0.05 eV wide. Within that stretch it comes nearest at 3.96 eV, where ε is 1.8 + 12i across c and −1.9 + 12i along c."]}, "run_times": {"this_property": ["r²SCAN single point with independent-particle optics (10 atoms, 288 k-points, 144-point k-mesh for the optics, 165 bands, k·p interpolation between the k-points): 88 s on 4 vCPUs (AMD EPYC)."]}}